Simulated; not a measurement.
{"formula": "Cu2UO2(PO4)2", "space_group": "C2/m", "property": "lattice thermal conductivity", "of": {"temperature_K": 300}, "method": {"name": "harmonic phonons by finite displacements in r²SCAN", "program": "Our DFT code for the forces and phonopy 4.13 for the interpolation, with our own scripts for the force constants and sums", "known_error": "In our tests of r²SCAN, 11 of 136 crystals with a measured structure had an imaginary mode, and in 7 crystals whose lowest mode was at 20i to 73i cm⁻¹, VASP's lay within 9 cm⁻¹ of it."}, "notes": ["Wavevectors q are in the reciprocal axes of the conventional cell.", "The vibrations are calculated without spin–orbit coupling, which can shift them with such heavy atoms.", "The remaining notes are on the crystal's structure and ground state.", "r²SCAN can choose the wrong magnetic order, or give one to a crystal that really has none."], "caution": "Some of these results are doubtful; see the notes after them.", "values": {"conductivity_W_per_m_K": null}, "structure": {"cell": {"a": 14.124, "b": 5.775, "c": 5.036, "beta": 107.42}, "sites": [["Cu", "4e", 0.25, 0.25, 0], ["U", "2c", 0, 0, 0.5], ["P", "4i", 0.3502, 0, 0.5822], ["O", "4i", 0.0928, 0, 0.8365], ["O", "4i", 0.2796, 0, 0.276], ["O", "4i", 0.284, 0, 0.7806], ["O", "8j", 0.0878, 0.2815, 0.3671]], "relaxed_in": "r²SCAN", "starting_structure": "a calculated one from the Materials Project"}, "ground_state": {"method": "r²SCAN", "program": "our DFT code", "energy_above_hull_meV_per_atom": 0, "magnetic_order": "antiferromagnetic"}, "notes_on_the_results": {"notes": ["No conductivity was calculated, since the Boltzmann equation needs every phonon to be real.", "There are imaginary modes at 1 of the 6 wavevectors that were calculated. The lowest calculated mode is 21i cm⁻¹ at q = (0, 0, 1/2). It has 68% of its kinetic energy on Cu and 31% on O. Cu moves furthest. So the crystal would probably distort at 0 K, unless zero-point motion prevents it. Heat can make such a structure stable, which harmonic phonons can't show.", "The remaining notes are on the crystal's structure and ground state.", "Without a U, the gap in r²SCAN of a compound with moments on an open d shell can be several times too narrow."]}, "run_times": {"this_property": ["Our DFT code, r²SCAN single point, 125 runs (spin-polarised): from 54 s (30 atoms, 64 k-points) to 7.3 min (60 atoms, 32 k-points) on 16 vCPUs, summing to 7.4 h.", "Our DFT code, PBEsol+U single point, 2 runs (30 atoms, 30 k-points, spin-polarised): 45 to 57 s each on 4 vCPUs (AMD EPYC).", "Our DFT code, PBEsol+U single point (30 atoms, 120 k-points, spin-polarised): 50 s on 16 vCPUs (AMD EPYC).", "Our DFT code, PBEsol+U search for the lowest filling of the orbitals (30 atoms, 9 k-points, spin-polarised, light settings): 13 s on 4 vCPUs (AMD EPYC).", "Our DFT code, PBEsol+U relaxation (30 atoms, 30 k-points, spin-polarised, 10 steps): 2.1 min on 16 vCPUs (AMD EPYC).", "Our DFT code, PBEsol+U single point with band energies, 3 runs (30 atoms, 120 k-points, spin-polarised): from 42 s (bands at 15 k-points) to 65 s (bands at 80 k-points) on 16 vCPUs (AMD EPYC), summing to 2.5 min.", "Our DFT code, PBEsol+U DFPT permittivity and Born charges with their ground state (30 atoms, 36 k-points, 48-point k-mesh for the field's response in a reduced basis, spin-polarised): 6.3 min on 16 vCPUs (AMD EPYC).", "phonopy, phonon spectrum and thermal properties from given force constants (15 atoms): 6 s on 4 vCPUs (AMD EPYC).", "phonopy, phonon density of states from given force constants (15 atoms): 3 s on 4 vCPUs (AMD EPYC).", "Together these used 121 vCPU-hours."]}}